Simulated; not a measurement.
{"formula": "Ra3Mg2Sb4", "space_group": "C2/m", "property": "relaxed structure and formation energy", "method": {"name": "r²SCAN+rVV10", "program": "dft", "known_error": "On compounds with a large volume per atom in our tests, it missed measured formation enthalpies by 0.06 eV per atom and volumes by 1.7% on average."}, "notes": ["A learned potential took the relaxation's first steps, and DFT finished it. No distortion of lower symmetry was looked for, except any that an order of spins or orbitals brings, so the crystal may be unstable against one.", "The values with spin–orbit coupling rest on a further run, with no atom moved. All the others leave it out.", "The hull is built from a list of measured and predicted phases of these elements, in the same method. Most of those were relaxed by a learned potential and then loosely by DFT, which in a few left the potential's cell as it was.", "A label such as Ra1 counts that element's sites, in the structure's order.", "The formation energy is relative to bcc Ra, hcp Mg and rhombohedral Sb.", "Our list of phases has no other structure of this formula, so none was compared.", "Nearly all the compounds of Ra from which the hull is built are copies of like elements' compounds, so a missing competing phase is likelier than usual.", "Radium has no stable isotope, so this crystal is radioactive."], "caution": "Some of these results are doubtful; see the notes after them.", "values": {"formation_energy_eV_per_atom": -0.99, "energy_above_hull_meV_per_atom": 0, "cohesive_energy_eV_per_atom": 3.19, "band_gap_eV": 0.0, "states_at_fermi_level_per_eV_per_atom": 0.09, "unenhanced_sommerfeld_coefficient_mJ_per_K2_per_mol_of_atoms": 0.2, "density_g_per_cm3": 6.01, "volume_Å3_per_atom": 37.28, "magnetic_order": "none", "formation_energy_with_spin_orbit_eV_per_atom": -0.993, "band_gap_with_spin_orbit_eV": 0.0, "states_at_fermi_level_with_spin_orbit_per_eV_per_atom": 0.08, "dimensions_of_bonding": 3, "is_polar": false, "nearest_neighbours_Å": {"Sb–Sb": 2.85, "Mg–Sb": 2.87, "Ra–Sb": 3.54}, "neighbours": {"Ra1": "6 Sb (2 at 3.54 and 4 at 3.57 Å), 4 Mg at 4.17 Å and 2 Ra at 4.28 Å", "Ra2": "7 Sb at 3.69 to 3.78 Å, 3 Mg (2 at 3.89 and 1 at 3.90 Å) and 1 Ra at 4.28 Å", "Mg": "4 Sb (1 at 2.87, 2 at 2.91 and 1 at 3.01 Å), 2 Mg at 3.56 Å and 3 Ra (2 at 3.89 and 1 at 3.90 Å)", "Sb1": "3 Mg (1 at 2.87 and 2 at 2.91 Å) and 4 Ra (1 at 3.54, 2 at 3.69 and 1 at 3.73 Å)", "Sb2": "1 Sb at 2.85 Å, 1 Mg at 3.01 Å and 6 Ra (2 at 3.57, 2 at 3.74 and 2 at 3.78 Å)"}, "lowest_mixture_of_other_formulas": [{"formula": "Ra2MgSb2", "space_group": "Ibam", "share_of_atoms": 0.37, "formation_energy_eV_per_atom": -1.07, "structure_is_by_analogy": true}, {"formula": "RaMg2Sb2", "space_group": "P-3m1", "share_of_atoms": 0.37, "formation_energy_eV_per_atom": -0.9, "structure_is_by_analogy": true}, {"formula": "Ra3Sb4", "space_group": "Fdd2", "share_of_atoms": 0.259, "formation_energy_eV_per_atom": -0.994, "structure_is_by_analogy": true}], "energy_above_that_mixture_meV_per_atom": -2}, "structure": {"cell": {"a": 18.527, "b": 4.926, "c": 7.964, "beta": 112.61}, "sites": [["Ra", "2a", 0, 0, 0], ["Ra", "4i", 0.1409, 0, 0.5704], ["Mg", "4i", 0.3231, 0, 0.0269], ["Sb", "4i", 0.2072, 0, 0.184], ["Sb", "4i", 0.4867, 0, 0.3112]], "relaxed_in": "r²SCAN+rVV10", "before_relaxation": {"source": "a guess, made by putting other elements into another crystal's structure, with its cell estimated from like compounds, by learned potentials and a fit to DFT's volumes", "space_group": "C2/m", "cell": {"a": 18.837, "b": 5.023, "c": 8.09, "beta": 112.37}, "sites": [["Ra", "2a", 0, 0, 0], ["Ra", "4i", 0.1407, 0, 0.5566], ["Mg", "4i", 0.3244, 0, 0.0256], ["Sb", "4i", 0.2067, 0, 0.1749], ["Sb", "4i", 0.4838, 0, 0.3107]]}}, "notes_on_the_results": {"notes": ["The states at the Fermi level are averaged over about 0.1 eV. Its bands overlap so little that this average may be what gives it most of them, so they and the Sommerfeld coefficient are only rough.", "The relaxed crystal is itself among the listed phases, one built by analogy with a form of Ba₃Mg₂Sb₄.", "No moments survive from a start with parallel spins.", "It has no gap, as the valence and conduction bands overlap, by at least 0.10 eV.", "With spin–orbit coupling it has no gap, as the valence and conduction bands touch. Without it there is none, as they overlap by at least 0.10 eV.", "Its bands, in r²SCAN+rVV10, touch or overlap only slightly, and that functional can close a real gap."]}, "run_times": {"relaxation_and_ground_state": ["The learned potential PET-MAD, first guess at the structure, which DFT may not use (9 atoms): 9 s on 4 vCPUs (Intel Xeon).", "r²SCAN+rVV10 single point, 3 runs (9 atoms): from 23 s (50 k-points, light settings) to 75 s (50 k-points, spin-polarised, light settings) on 4 vCPUs, summing to 2.4 min.", "r²SCAN+rVV10 relaxation, 3 runs (9 atoms): from 47 s (135 k-points, 3 steps) to 1.9 min (60 k-points, 9 steps) on 16 vCPUs (Intel Xeon), summing to 4.0 min.", "r²SCAN+rVV10 single point with band energies, 3 runs (9 atoms, 135 k-points): from 12 s (bands at 50 k-points) to 45 s (bands at 204 k-points) on 16 vCPUs, summing to 79 s.", "r²SCAN+rVV10 single point with density of states (9 atoms, 72 k-points, 576-point k-mesh for the density of states): 31 s on 16 vCPUs (Intel Xeon).", "r²SCAN+rVV10+SOC single point with density of states (9 atoms, 72 k-points, 576-point k-mesh for the density of states): 5.9 min on 16 vCPUs (Intel Xeon).", "r²SCAN+rVV10+SOC single point with band energies (9 atoms, 72 k-points, bands at 13 k-points): 90 s on 16 vCPUs (Intel Xeon).", "Together these used 3.7 vCPU-hours."]}}